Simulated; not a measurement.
{"formula": "SnTa3S8", "space_group": "P6_3mc", "property": "Bader charges", "method": {"name": "r²SCAN, with Bader's analysis of the density", "program": "our DFT code", "known_error": "In our tests on over 100 crystals, our DFT code's and VASP's mean charges of an element differed by 0.01 e in the median, and by about 0.3 e at most, in perchlorates, where our DFT code's match a calculation with all the electrons."}, "notes": ["Sites are numbered by element in the order of the structure's list, and are given only where an element's atoms differ by 0.05 e or more.", "A Bader charge is not an oxidation state: in a salt it's usually smaller, and in an alloy it also counts how the atoms share the space.", "Our own script averages the atoms' charges, and gives any maximum of the density on a bond between two like atoms of a non-metal or metalloid to those atoms.", "Electrons between the atoms, as in an electride, count as an atom's unless the density has a maximum there.", "The values leave out spin–orbit coupling."], "structure": {"cell": {"a": 6.99, "c": 12.741}, "sites": [["Sn", "2b", "1/3", "2/3", 0], ["Ta", "6c", 0.1651, 0.8349, 0.2479], ["S", "2a", 0, 0, 0.1307], ["S", "2b", "1/3", "2/3", 0.3607], ["S", "6c", 0.1602, 0.8398, 0.856], ["S", "6c", 0.5011, 0.4989, 0.6344]], "relaxed_in": "r²SCAN", "starting_structure": "a calculated one from the Alexandria database"}, "values": {"mean_charges_e": {"Sn": 1.33, "Ta": 2.11, "S": -0.96}, "charges_of_unlike_sites_e": {"S1": -0.98, "S2": -1.0, "S3": -0.95, "S4": -0.95}, "mean_basin_volumes_Å3": {"Sn": 19.1, "Ta": 12.2, "S": 26.7}}, "ground_state": {"method": "r²SCAN", "program": "our DFT code", "energy_above_hull_meV_per_atom": 59, "magnetic_order": "none"}, "run_times": {"this_property": ["Our DFT code, r²SCAN single point with Bader charges (24 atoms, 196 k-points): 16 s on 16 vCPUs (AMD EPYC)."]}}